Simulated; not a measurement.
{"formula": "Ag3Te2", "space_group": "Ibam", "property": "relaxed structure and formation energy", "method": {"name": "r²SCAN", "program": "dft", "known_error": "On compounds other than oxides and halides in our tests, it missed measured formation enthalpies by 0.06 eV per atom and volumes by 1.6% on average. Its competing phases and elements may have used any of our builds. Put on one zero, their energies agreed within 0.13 meV per atom in nine of ten, but about one magnetic run in fifty ended in another state."}, "notes": ["A learned potential took the relaxation's first steps, and DFT finished it. No distortion of lower symmetry was looked for, except any that an order of spins or orbitals brings, so the crystal may be unstable against one.", "The values with spin–orbit coupling rest on a further run, with no atom moved. All the others leave it out.", "The hull is built from a list of measured and predicted phases of these elements, in the same method. Most of those were relaxed by a learned potential and then loosely by DFT, which in a few left the potential's cell as it was.", "In our tests the cohesive energies of 22 transition metals missed by 0.4 eV per atom on average, and a compound carries its elements' errors in proportion.", "The states at the Fermi level are averaged over about 0.1 eV.", "A label such as Ag1 counts that element's sites, in the structure's order.", "The formation energy is relative to fcc Ag and trigonal Te."], "structure": {"cell": {"a": 6.985, "b": 11.641, "c": 5.927}, "sites": [["Ag", "4a", 0, 0, 0.25], ["Ag", "8j", 0.1836, 0.382, 0], ["Te", "8j", 0.2293, 0.6401, 0]], "relaxed_in": "r²SCAN", "before_relaxation": {"source": "a calculated one from the Alexandria database", "space_group": "Ibam", "cell": {"a": 6.989, "b": 11.764, "c": 5.96}, "sites": [["Ag", "4a", 0, 0, 0.25], ["Ag", "8j", 0.182, 0.3809, 0], ["Te", "8j", 0.2289, 0.6402, 0]]}}, "values": {"formation_energy_eV_per_atom": -0.062, "energy_above_hull_meV_per_atom": 31, "cohesive_energy_eV_per_atom": 2.69, "band_gap_eV": 0.0, "states_at_fermi_level_per_eV_per_atom": 0.43, "unenhanced_sommerfeld_coefficient_mJ_per_K2_per_mol_of_atoms": 1.01, "density_g_per_cm3": 7.98, "volume_Å3_per_atom": 24.09, "magnetic_order": "none", "formation_energy_with_spin_orbit_eV_per_atom": -0.062, "band_gap_with_spin_orbit_eV": 0.0, "states_at_fermi_level_with_spin_orbit_per_eV_per_atom": 0.38, "dimensions_of_bonding": 3, "is_polar": false, "nearest_neighbours_Å": {"Ag–Te": 2.88}, "neighbours": {"Ag1": "4 Te at 2.90 Å and 6 Ag (2 at 2.96 and 4 at 2.99 Å) [AgTe₄ tetrahedron, angles 99 to 119°]", "Ag2": "5 Te at 2.88 to 3.02 Å and 2 Ag at 2.99 Å", "Te": "7 Ag at 2.88 to 3.02 Å"}, "lowest_mixture_of_other_formulas": [{"formula": "Ag2Te", "space_group": "P2_1/c", "share_of_atoms": 0.9, "formation_energy_eV_per_atom": -0.103, "structure_is_from": "our own calculations"}, {"formula": "Te", "share_of_atoms": 0.1}], "energy_above_that_mixture_meV_per_atom": 31}, "notes_on_the_results": {"notes": ["Through its 4 Te, Ag1 shares edges with 6 Ag, and corners with 12 Ag (Ag–Te–Ag 114 to 127°). Through its 5 Te, Ag2 shares edges with 9 Ag, and corners with 12 Ag (Ag–Te–Ag 107 to 174°).", "Another structure of this formula, one built by analogy with a form of Cu₃Te₂, in space group P4mm, lies 13 meV per atom above the crystal.", "No lower state came from starting with parallel or opposed spins."]}, "run_times": {"relaxation_and_ground_state": ["The learned potential PET-MAD, first guess at the structure, which DFT may not use (10 atoms): 15 s on 4 vCPUs (Intel Xeon).", "r²SCAN single point, 9 runs (10 atoms): from 18 s (135 k-points, light settings) to 79 s (135 k-points, spin-polarised, light settings) on 4 vCPUs (Intel Xeon), summing to 6.5 min.", "r²SCAN single point, 3 runs (spin-polarised, light settings): from 5 s (10 atoms, 135 k-points) to 32 s (20 atoms, 72 k-points) on 16 vCPUs, summing to 59 s.", "r²SCAN relaxation (10 atoms, 160 k-points, 7 steps): 16 s on 16 vCPUs (AMD EPYC).", "r²SCAN single point with band energies (10 atoms, 240 k-points, bands at 169 k-points): 15 s on 16 vCPUs (AMD EPYC).", "r²SCAN single point with density of states (10 atoms, 75 k-points, 600-point k-mesh for the density of states): 8 s on 16 vCPUs (AMD EPYC).", "r²SCAN+SOC single point with density of states (10 atoms, 75 k-points, 600-point k-mesh for the density of states): 24 s on 16 vCPUs (AMD EPYC).", "Together these used 60 vCPU-minutes."]}}